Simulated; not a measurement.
{"formula": "FeIr4Zn2Ge", "space_group": "P4/mmm", "property": "plasma frequency and Fermi velocity", "method": {"name": "r²SCAN", "program": "The DFT code and BoltzTraP2 26.3.1", "known_error": "In our tests on 28 metals, its plasma frequencies missed the measured ones by 13% in the median and were mostly too high, most of all in the magnets Fe and FeSn, at 1.7 and 2.6 times the measured."}, "notes": ["BoltzTraP2 interpolated the bands from 189 irreducible k-points. The sums over the Fermi surface are at 300 K, without spin–orbit coupling. The plasma frequency is Drude's, unscreened. All electrons are taken to have one mean free path λ, which isn't calculated. Correlations that make electrons heavier are left out.", "These are the figures of the magnetic order that is given, and can change much with that order.", "The remaining notes are on the crystal's structure and ground state.", "r²SCAN puts the magnetic metals Cr, Fe and Co too low in energy beside many of their compounds, so one that has been made can seem unstable, most of all where that element is among its competing phases.", "r²SCAN can give a metal moments that are too large, or that the real one lacks, and can choose the wrong order."], "values": {"plasma_frequency_eV": 4.62, "rms_fermi_velocity_1e5_m_per_s": 8.15, "resistivity_times_mean_free_path_1e-16_ohm_m2": 19.9, "lowest_plasma_frequency_eV": 4.13, "highest_plasma_frequency_eV": 4.85, "resistivity_times_mean_free_path_along_best_axis_1e-16_ohm_m2": 18.1, "resistivity_times_mean_free_path_along_worst_axis_1e-16_ohm_m2": 25.1, "spin_polarisation_of_current_percent": 43}, "structure": {"cell": {"a": 4.252, "c": 6.007}, "sites": [["Fe", "1a", 0, 0, 0], ["Ir", "4i", 0, 0.5, 0.2536], ["Zn", "1b", 0, 0, 0.5], ["Zn", "1c", 0.5, 0.5, 0], ["Ge", "1d", 0.5, 0.5, 0.5]], "relaxed_in": "r²SCAN", "starting_structure": "a calculated one from the Open Quantum Materials Database"}, "ground_state": {"method": "r²SCAN", "program": "dft", "energy_above_hull_meV_per_atom": 7, "magnetic_order": "ferromagnetic"}, "notes_on_the_results": {"notes": ["The plasma frequency is 4.85 eV in the ab plane and 4.13 along c, with a root mean square of 4.62.", "The resistivity times λ is 18.1 × 10⁻¹⁶ Ω m² in the ab plane and 25.1 along c, with a harmonic mean of 19.9.", "The mean plasma frequency is 3.91 eV for the majority spin and 2.47 eV for the minority spin, which add in squares. In these sums the two spins have 0.11 and 0.06 states per eV and atom, with root-mean-square velocities of 8.68 and 7.15 × 10⁵ m/s. With one relaxation time, the current's spin polarisation is 43%, in favour of the majority spin."]}, "run_times": {"this_property": ["r²SCAN single point with band energies, 3 runs (8 atoms, 1,024 k-points, spin-polarised): from 11 s (bands at 75 k-points) to 27 s (bands at 320 k-points) on 16 vCPUs (AMD EPYC), summing to 56 s.", "BoltzTraP2, band interpolation and Boltzmann transport, 2 runs (8 atoms, 10 bands): 15 s (75 irreducible k-points) and 15 s (189 irreducible k-points) on 4 vCPUs (Intel Xeon).", "Together these used 17 vCPU-minutes."]}}